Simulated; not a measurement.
{"formula": "Mo5B2P", "space_group": "I4/mcm", "property": "vacancy", "of": {"defect": "B vacancy", "charge": 0}, "method": {"name": "r²SCAN supercell, relaxed in a fixed cell", "program": "dft", "known_error": "In 25 pure metals the vacancy's energy was 0.3 eV from the measured one on average and up to 1.1 eV off; no alloy or metallic compound was checked, and of magnetic compounds only two oxides, whose O vacancies were 0.3 and 0.9 eV too high."}, "notes": ["It is in a supercell of 80 atoms that repeats every 11.0 Å.", "In the compound the chemical potential of B is at most its element's, and wherever it is lower, the vacancy costs less by as much."], "structure": {"cell": {"a": 5.972, "c": 11.091}, "sites": [["Mo", "4c", 0, 0, 0], ["Mo", "16l", 0.1664, 0.6664, 0.14], ["B", "8h", 0.3818, 0.8818, 0], ["P", "4a", 0, 0, 0.25]], "relaxed_in": "r²SCAN", "starting_structure": "a calculated one from the Materials Cloud three-dimensional crystals database, as copied in the data set Massive Atomic Diversity"}, "values": {"formation_energy_with_its_atom_put_in_its_element_eV": 1.73, "the_same_with_no_atom_moved_eV": 1.8, "element_as": "α-rhombohedral B (space group R-3m)", "change_of_net_moment_muB": 0.0}, "ground_state": {"method": "r²SCAN", "program": "dft", "energy_above_hull_meV_per_atom": 0, "magnetic_order": "none"}, "notes_on_the_results": {"notes": ["Relaxing moves the nearest atoms: 1 B by 0.03 Å outwards; 8 Mo by 0.02 Å inwards on average.", "A learned potential (PET-OMat) gave DFT its first guess, and found no other low minimum by pushing the atoms around this vacancy."]}, "run_times": {"this_property": ["The learned potential PET-OMat, relaxations of a supercell with a vacancy (79 atoms, 1 defect position): 43 s on 16 vCPUs (AMD EPYC).", "r²SCAN relaxation in a fixed cell, 2 runs (3×3×3 k-mesh, 4 steps): 73 s (79 atoms) and 88 s (80 atoms) on 16 vCPUs (AMD EPYC).", "r²SCAN single point, 5 runs: from 59 s (16 atoms, 720 k-points) to 3.0 min (79 atoms, 144 k-points) on 16 vCPUs, summing to 8.2 min.", "r²SCAN single point (16 atoms, 135 k-points): 10 s on 4 vCPUs (AMD EPYC).", "Together these used 3.1 vCPU-hours.", "Its runs, timed or not, include those on the perfect crystal, but not any shared ones behind its element's energy."]}}